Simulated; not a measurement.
{"film": "amorphous In–Zn oxide (In:Zn = 2:1)", "defect": "two H in an oxygen vacancy", "method": "Plane-wave PAW DFT in VASP 6.6.1, with the potentials In_d, Ga_d_GW, Zn, O and H, at 450 eV, in a periodic amorphous cell of about 72 metal atoms, made self-consistent at the one k-point (¼, ¼, ¼). Each run begins with a rough one in PBEsol, which in a charged cell gives a BRMIX warning, as it starts from neutral atoms. Every run is a single point at a structure that r²SCAN relaxed in our DFT code, in a cell that a learned potential had quenched. A defect's structure is a minimum from a search about one site. It needn't be the lowest there, nor its charge the stable one. The cell has one defect for about 100 O, and a uniform background cancels any charge. Its O are matched to the perfect film's by the least movement, which also names any vacant site, and a distance from the defect is from the nearest of that site and its H. r²SCAN and LAK are meta-GGAs, and HSE06 is a screened hybrid. A quadrupole coupling, as NMR sees it, is C_Q = eQV_zz/h, where V_zz is the largest principal value in size of the electric field gradient at the nucleus, with the atoms at rest and no spin. η is that tensor's asymmetry, from 0 to 1, and near 1 the sign of C_Q means little. Q is 2.85783 for ²H, −25.58 for ¹⁷O, 772 for ¹¹⁵In, 107 for ⁷¹Ga and 122 for ⁶⁷Zn, in mb (Pyykkö, Mol. Phys. 116, 1328, 2018), the last good to 8%. The cores are frozen, so their polarisation is left out. The atoms described are any H, any hydroxyl's O, the nearest metal to any H on metal and, where electrons are trapped, the nearby metal or pair of metals whose spheres gain most s electrons in r²SCAN. Beside an H, those must also match the metals that hold the electrons in our DFT code. If that leaves no O or no metal, the most changed one is added, which is that within 4 Å whose 1s level the defect moves most, up or down. In, Ga and Zn count as bonded to O within 2.65, 2.35 and 2.5 Å, and to H within 2.45, 2.2 and 2.25, and H to O within 1.3.", "film's_making": "The film is modelled by 8 cubic, periodic and stoichiometric cells of 168 atoms, with no surface and no hydrogen of their own. A learned potential cooled each from a melt, at 30 K/ps from 1,900 to 700 K, at no pressure. Most compositions were cooled more slowly, but those like this one then tend to crystallise. r²SCAN relaxed the cells to zero pressure, though a cube keeps a shear stress of about 1 GPa, and aged them: it put a vacancy (neutral, and +2) or a proton at each O, or a hydride beside each metal atom, relaxed, undid that and relaxed again, and kept any form that was over 0.04 eV lower with no O–O or metal–metal bond. A wider search can still find lower ones. A sputtered or ALD film isn't made so, and its structure may differ.", "known_errors": "Against PySCF's r²SCAN with all electrons in 11 small molecules, the gradients at In, Ga and Zn were on average 10 to 12% too small with the usual potentials, and 2 to 4% with semicore ones, which free the next s and p shells. With either they were about 4% too small at O, and 3% too large at H. In four cells of amorphous InGaZnO₄, semicore potentials raised In's by 10%, Ga's by 9% and Zn's by 4%. No value here is corrected for that. In five defects' cells with the usual potentials, a cutoff of 600 eV or four k-points moved an element's in r²SCAN by under 1% on average. No larger cell was tried, and no second code has repeated a film.", "lab_check": "Against seven measured couplings of Zn, Ga and O in crystalline oxides and hydroxides, r²SCAN's median miss was 20%, which misses our bar of 15%, LAK's 20% and HSE06's 18%. r²SCAN's were 20 to 26% too small at three Ga, 43% at the one Zn, and up to 17% too large at three O. With semicore potentials, which we tried afterwards, its median miss was 18%. We found none at In or H, or in a film.", "series": "Quadrupole couplings: pairs of H in oxygen vacancies in amorphous In–Zn oxide (In:Zn = 2:1)", "cell": {"name": "cell 3, site 109", "atoms_with_no_defect": "In48 Zn24 O96", "side_Å": 13.03, "film's_density_g/cm³": 6.48}, "charge": "0", "hydrogen_is": "two H on metals", "metals_about_the_vacant_site_in_the_perfect_film": "In4", "atoms_within_4_Å_of_the_defect_or_described_below,_by_their_numbers_in_this_cell,_xyz_in_Å": "the vacant site: 2.09 0.11 -1.14; H 167: 0.00 0.00 0.00; H 168: 2.23 0.22 -1.09; In 24: 0.55 -0.17 -1.80; In 8: -1.35 1.09 0.56; In 42: 3.26 0.29 0.94; In 38: 3.32 -1.59 -2.29; O 106: 4.02 1.86 -0.21; In 25: 3.78 2.00 -2.21; O 131: 1.51 -1.18 -3.37; O 162: -0.49 -2.02 -1.65; O 151: 4.18 -1.47 -0.29; O 157: -2.45 -0.72 1.20; O 99: -0.35 0.20 2.88; O 140: 4.68 0.03 -2.64; O 135: -0.31 2.89 0.00; In 20: -2.18 -2.07 -0.35; O 105: -2.68 0.93 -1.13; O 73: 2.22 -1.41 1.61; O 102: -0.23 1.51 -2.78; O 159: 2.62 1.39 -4.05; O 95: 2.07 1.73 1.98; O 79: 2.46 -3.39 -1.32; O 123: 2.36 3.60 -2.39; Zn 48: 1.20 -1.30 3.17; Zn 67: 0.38 3.26 -1.96; In 4: 3.08 -3.00 0.62; O 120: -1.12 -3.59 0.58; In 31: -1.68 -1.50 3.08; O 158: -2.48 2.19 1.98; Zn 65: 0.69 1.40 -4.54", "about_this_form": ["The film doesn't go back once this defect is undone, so its changes include a lasting rearrangement."], "nuclei": [{"nucleus": "²H of atom 167", "is": "an H on metal", "neighbours_(and_how_many_O_each_metal_has)": "In at 1.82 Å (4 O), In at 1.89 Å (3 O); nearest O at 2.65 and 2.82 Å", "C_Q_MHz": {"r²SCAN": 0.06, "LAK": 0.062, "HSE06": 0.061}, "η": {"r²SCAN": 0.29, "LAK": 0.28, "HSE06": 0.3}}, {"nucleus": "²H of atom 168", "is": "an H on metal", "neighbours_(and_how_many_O_each_metal_has)": "In at 1.87 Å (3 O), In at 2.28 Å (5 O), In at 2.43 Å (5 O); nearest O at 2.59 and 2.70 Å", "C_Q_MHz": {"r²SCAN": 0.039, "LAK": 0.041, "HSE06": 0.04}, "η": {"r²SCAN": 0.16, "LAK": 0.16, "HSE06": 0.15}}, {"nucleus": "¹⁷O of atom 162", "is": "the most changed O within 4 Å", "neighbours_(and_how_many_O_each_metal_has)": "In at 2.12 Å (6 O), In at 2.12 Å (3 O), In at 2.13 Å (5 O), In at 2.42 Å (6 O)", "from_the_defect_Å": 2.65, "in_the_perfect_film": "In at 2.05 Å (6 O), In at 2.09 Å (5 O), In at 2.13 Å (6 O), In at 2.45 Å (6 O)", "moved_from_there_Å": 0.19, "in_the_perfect_film_in_r²SCAN": {"C_Q_MHz": -2.6, "η": 0.83}, "C_Q_MHz": {"r²SCAN": 2.97, "LAK": 2.72, "HSE06": 3.17}, "η": {"r²SCAN": 0.52, "LAK": 0.58, "HSE06": 0.49}}, {"nucleus": "¹¹⁵In of atom 8", "is": "the nearest metal to an H on metal", "neighbours": "O at 2.12, 2.16, 2.16 and 2.20 Å; H at 1.82 Å; nearest metal In at 3.24 Å", "from_the_defect_Å": 1.82, "in_the_perfect_film": "O at 2.08, 2.10, 2.13, 2.25 and 2.28 Å; nearest metal In at 3.09 Å", "moved_from_there_Å": 0.36, "in_the_perfect_film_in_r²SCAN": {"C_Q_MHz": 312, "η": 0.33}, "C_Q_MHz": {"r²SCAN": 197, "LAK": 196, "HSE06": 204}, "η": {"r²SCAN": 0.68, "LAK": 0.69, "HSE06": 0.66}}, {"nucleus": "¹¹⁵In of atom 24", "is": "the nearest metal to an H on metal", "neighbours": "O at 2.10, 2.10 and 2.12 Å; H at 1.87 and 1.89 Å; nearest metal In at 3.15 Å", "from_the_defect_Å": 1.7, "in_the_perfect_film": "O at 2.09, 2.10, 2.11, 2.13 and 2.24 Å; nearest metal In at 3.12 Å", "moved_from_there_Å": 0.41, "in_the_perfect_film_in_r²SCAN": {"C_Q_MHz": 199, "η": 0.55}, "C_Q_MHz": {"r²SCAN": -111, "LAK": -110, "HSE06": -116}, "η": {"r²SCAN": 0.59, "LAK": 0.59, "HSE06": 0.6}}], "other_atoms_within_4_Å": {"columns": "the atom (and its neighbours), its distance from the defect in Å, C_Q in MHz in the perfect film in r²SCAN, the same here in r²SCAN, LAK and HSE06, and η here in r²SCAN", "rows": ["In 42 (5 O and 1 H, was 6 O) 2.28 -180 258 256 273 0.85", "In 38 (5 O and 1 H, was 6 O) 2.40 -90 -87 -88 -92 0.64", "O 106 (In3) 2.59 2.74 4.38 3.99 4.65 0.14", "In 25 (6 O, was 5 O) 2.61 325 361 359 376 0.58", "O 131 (In3) 2.64 3.36 4.32 4.11 4.52 0.72", "O 151 (In3Zn) 2.70 1.98 -2.01 -1.88 -2.10 0.92", "O 157 (In3Zn) 2.82 -2.29 2.20 2.16 2.28 0.94", "O 99 (In3Zn) 2.91 3.90 2.97 2.74 3.14 0.36", "O 140 (In4) 2.91 2.27 2.85 2.75 2.93 0.65", "O 135 (In3Zn, was In2Zn) 2.91 5.28 -2.21 -2.09 -2.34 0.73", "In 20 (5 O, was 6 O) 3.03 -139 -181 -180 -190 0.94", "O 105 (In2Zn, was In4) 3.06 -1.60 3.39 3.14 3.65 0.55", "O 73 (In2Zn) 3.08 4.58 4.52 4.02 4.85 0.53", "O 102 (In2Zn2) 3.17 1.45 1.90 1.84 1.99 0.54", "O 159 (In3Zn) 3.20 2.16 1.65 1.54 1.71 0.52", "O 95 (In3) 3.35 5.54 6.13 5.64 6.45 0.39", "O 79 (In4) 3.52 -2.69 -2.30 -2.13 -2.45 0.82", "O 123 (In3Zn) 3.62 -2.36 -2.09 -2.13 -2.04 0.82", "Zn 48 (4 O) 3.63 28.1 29.4 29.9 29.8 0.18", "Zn 67 (4 O) 3.66 -8.2 14.9 15.3 15.1 0.73", "In 4 (4 O) 3.70 307 325 322 342 0.42", "O 120 (In3Zn) 3.81 2.29 2.07 1.94 2.21 0.40", "In 31 (5 O) 3.82 -200 -196 -194 -207 0.44", "O 158 (In3Zn) 3.86 2.83 3.46 3.25 3.68 0.77", "Zn 65 (4 O) 3.90 -13.8 -14.1 -14.3 -15.0 0.42"]}, "run_times": ["r²SCAN ground state, with core levels and field gradients, in VASP, 2 runs (168 to 169 atoms): 409 to 779 s each on 16 vCPUs (AMD EPYC, Intel Xeon).", "LAK ground state, with core levels and field gradients, in VASP (169 atoms): 783 s on 16 vCPUs (AMD EPYC).", "HSE06 ground state, with core levels and field gradients, in VASP (169 atoms): 2,034 s on 16 vCPUs (Intel Xeon)."]}